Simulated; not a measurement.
{"formula": "Sr2Rh3AuSn4", "space_group": "P-4m2", "property": "electric field gradients and quadrupole couplings", "method": {"name": "r²SCAN", "program": "dft", "known_error": "These runs use's own PAW data, which differ from the ground state's."}, "notes": ["The gradients are for atoms at rest. Vzz is the tensor's principal value of largest size. A coupling is the size of eQVzz/h, for the isotope's tabulated quadrupole moment Q (Stone, IAEA, INDC(NDS)-0833, 2021). A site's number counts its element's sites in the structure's order.", "Spin–orbit coupling is left out, which can move the gradients at and beside Au and Sn. In our tests it moved some heavy elements' by next to nothing, and Bi's in Bi₂Se₃ by over half."], "caution": "Some of these results are doubtful; see the notes after them.", "structure": {"cell": {"a": 4.666, "c": 10.528}, "sites": [["Sr", "2g", 0, 0.5, 0.2455], ["Rh", "1a", 0, 0, 0], ["Rh", "2g", 0, 0.5, 0.6226], ["Au", "1b", 0.5, 0.5, 0], ["Sn", "1c", 0.5, 0.5, 0.5], ["Sn", "1d", 0, 0, 0.5], ["Sn", "2g", 0, 0.5, 0.87]], "relaxed_in": "r²SCAN", "starting_structure": "a calculated one from the Alexandria database"}, "values": {"sites": {"Sr": {"Vzz_1e21_V_per_m2": 1.44, "asymmetry": 0.43, "isotope": "87Sr", "quadrupole_coupling_size_MHz": 10.6, "highest_NQR_line_MHz": 1.74}, "Rh1": {"Vzz_1e21_V_per_m2": 2.81, "asymmetry": 0.0}, "Rh2": {"Vzz_1e21_V_per_m2": -1.31, "asymmetry": 0.59}, "Au": {"Vzz_1e21_V_per_m2": 13.1, "asymmetry": 0.0, "Vzz_axis": "along c", "isotope": "197Au", "quadrupole_coupling_size_MHz": 173, "highest_NQR_line_MHz": 86.5}, "Sn1": {"Vzz_1e21_V_per_m2": -6.0, "asymmetry": 0.0}, "Sn2": {"Vzz_1e21_V_per_m2": -7.2, "asymmetry": 0.0}, "Sn3": {"Vzz_1e21_V_per_m2": 6.35, "asymmetry": 0.51}}}, "ground_state": {"method": "r²SCAN", "program": "dft", "energy_above_hull_meV_per_atom": 61, "magnetic_order": "none"}, "notes_on_the_results": {"notes": ["By Löwdin's projections in the DFT code, Au's d orbitals hold 9.62 electrons, and dxy + dx²−y² − (dxz + dyz)/2 − dz² is −0.01, with z along the axis of Vzz. These counts move charge from anions to cations, so they compare only between sites with like neighbours, and to about 0.03 electron. A positive imbalance makes Vzz more positive, but uneven p orbitals, which aren't counted, often outweigh it.", "The gradient at Au is less sure than the known error says. Those of linear gold(I) were 11 to 38% too small, and those of square-planar gold(III) up to 1.9 mm/s off, most of all where the measured one is near zero.", "At Sr, Rh1, Rh2, Sn1, Sn2 and Sn3, a coarser mesh of k-points may change the gradient by up to a quarter, or by 0.04 × 10²¹ V/m² where it is small."]}, "run_times": {"this_property": ["r²SCAN single point with electric field gradients (10 atoms, 1,690 k-points): 2.1 min on 4 vCPUs (Intel Xeon).", "r²SCAN single point with electric field gradients on a coarser k-mesh as a check (10 atoms, 784 k-points): 54 s on 4 vCPUs (Intel Xeon).", "r²SCAN single point (10 atoms, 384 k-points): 27 s on 4 vCPUs (AMD EPYC).", "Together these used 14 vCPU-minutes."]}}